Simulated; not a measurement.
{"formula": "SrMg5Ir2", "space_group": "Immm", "property": "electric field gradients and quadrupole couplings", "method": {"name": "r²SCAN", "program": "dft", "known_error": "These runs use's own PAW data, which differ from the ground state's."}, "notes": ["The gradients are for atoms at rest. Vzz is the tensor's principal value of largest size. A coupling is the size of eQVzz/h, for the isotope's tabulated quadrupole moment Q (Stone, IAEA, INDC(NDS)-0833, 2021). A site's number counts its element's sites in the structure's order.", "Spin–orbit coupling is left out, which can move the gradients at and beside Ir. In our tests it moved some heavy elements' by next to nothing, and Bi's in Bi₂Se₃ by over half."], "caution": "Some of these results are doubtful; see the notes after them.", "structure": {"cell": {"a": 4.304, "b": 8.054, "c": 10.208}, "sites": [["Sr", "2a", 0, 0, 0], ["Mg", "2d", 0.5, 0, 0.5], ["Mg", "8l", 0, 0.181, 0.3267], ["Ir", "4j", 0.5, 0, 0.2499]], "relaxed_in": "r²SCAN", "starting_structure": "a calculated one from the Alexandria database"}, "values": {"sites": {"Sr": {"Vzz_1e21_V_per_m2": 7.93, "asymmetry": 0.03, "isotope": "87Sr", "quadrupole_coupling_size_MHz": 58.5, "highest_NQR_line_MHz": 9.75}, "Mg1": {"Vzz_1e21_V_per_m2": -4.08, "asymmetry": 0.09, "isotope": "25Mg", "quadrupole_coupling_size_MHz": 19.6, "highest_NQR_line_MHz": 5.88}, "Mg2": {"Vzz_1e21_V_per_m2": 2.06, "asymmetry": 0.31, "isotope": "25Mg", "quadrupole_coupling_size_MHz": 9.9, "highest_NQR_line_MHz": 2.92}, "Ir": {"Vzz_1e21_V_per_m2": -3.77, "asymmetry": 0.9, "Vzz_axis": "along b", "isotope": "191Ir", "quadrupole_coupling_size_MHz": 74.4, "highest_NQR_line_MHz": 41.9}}}, "ground_state": {"method": "r²SCAN", "program": "dft", "energy_above_hull_meV_per_atom": 23, "magnetic_order": "none"}, "notes_on_the_results": {"notes": ["At Ir, a coarser mesh of k-points changes the gradient by 5%.", "By Löwdin's projections in the DFT code, Ir's d orbitals hold 8.81 electrons, and dxy + dx²−y² − (dxz + dyz)/2 − dz² is −0.01, with z along the axis of Vzz. These counts move charge from anions to cations, so they compare only between sites with like neighbours, and to about 0.03 electron. A positive imbalance makes Vzz more positive, but uneven p orbitals, which aren't counted, often outweigh it.", "The gradient at Ir is less sure than the known error says.", "At Sr, Mg1 and Mg2, a coarser mesh of k-points may change the gradient by up to a quarter, or by 0.04 × 10²¹ V/m² where it is small.", "Where the asymmetry is near 1, Vzz's sign and axis say little."]}, "run_times": {"this_property": ["r²SCAN single point with electric field gradients (8 atoms, 2,304 k-points): 78 s on 4 vCPUs (Intel Xeon).", "r²SCAN single point with electric field gradients on a coarser k-mesh as a check (8 atoms, 1,152 k-points): 31 s on 4 vCPUs (Intel Xeon).", "r²SCAN single point (8 atoms, 540 k-points): 22 s on 4 vCPUs (AMD EPYC).", "Together these used 8.7 vCPU-minutes."]}}